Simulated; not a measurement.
{"formula": "ScW2", "space_group": "Fd-3m", "property": "plasma frequency and Fermi velocity", "method": {"name": "r²SCAN", "program": "The DFT code and BoltzTraP2 26.3.1", "known_error": "In our tests on 28 metals, its plasma frequencies missed the measured ones by 13% in the median and were mostly too high, most of all in the magnets Fe and FeSn, at 1.7 and 2.6 times the measured."}, "notes": ["BoltzTraP2 interpolated the bands from 72 irreducible k-points. The sums over the Fermi surface are at 300 K, without spin–orbit coupling. The plasma frequency is Drude's, unscreened. All electrons are taken to have one mean free path λ, which isn't calculated. Correlations that make electrons heavier are left out."], "values": {"plasma_frequency_eV": 5.25, "rms_fermi_velocity_1e5_m_per_s": 4.36, "resistivity_times_mean_free_path_1e-16_ohm_m2": 8.33}, "structure": {"origin_choice": 2, "cell": {"a": 7.614}, "sites": [["Sc", "8a", 0.125, 0.125, 0.125], ["W", "16d", 0.5, 0.5, 0.5]], "relaxed_in": "r²SCAN", "starting_structure": "a calculated one from the Open Quantum Materials Database"}, "ground_state": {"method": "r²SCAN", "program": "dft", "energy_above_hull_meV_per_atom": 86, "magnetic_order": "none"}, "notes_on_the_results": {"notes": ["On their own k-mesh, these sums have 1.02 states per eV and atom at the Fermi level."]}, "run_times": {"this_property": ["r²SCAN single point with band energies, 3 runs (6 atoms, 432 k-points): from 6 s (bands at 35 k-points) to 38 s (bands at 320 k-points) on 4 vCPUs (Intel Xeon), summing to 52 s.", "BoltzTraP2, band interpolation and Boltzmann transport, 2 runs (6 atoms, 8 bands): 6 s (35 irreducible k-points) and 7 s (72 irreducible k-points) on 4 vCPUs (AMD EPYC).", "Together these used 4.3 vCPU-minutes."]}}